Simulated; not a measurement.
{"formula": "Gd3N2S", "space_group": "P-3m1", "property": "optical response and colour of a metal", "method": {"name": "r²SCAN", "program": "dft", "known_error": "In our tests on 21 metals, its reflectance near 633 nm missed the measured one by 4 percentage points in the median, but by 19 to 28 in copper, TiN and AuAl₂, and in an earlier test by 38 in VN."}, "notes": ["The spectrum is that of independent particles, without local fields or spin–orbit coupling. The free electrons' damping isn't calculated, but taken as 0.1 eV. The transitions between bands are smeared by 0.1 eV, and their lifetimes, which would smooth peaks and dips, are left out.", "A reflectance is a flat surface's at normal incidence, and the colour is that of its mirror reflection in daylight. They and ε are means over polarisations. The film is free-standing and has that mean ε, and the sunlight is AM1.5G. The sphere is far smaller than the wavelength, and a value for a range is a mean over photon energy. The dip is the lowest clear local minimum from 390 to 750 nm, and its place is only rough.", "The lowest plasmon is taken as the first energy at which ε₁ rises through zero with an ε₂ under 2, or under 5 if that zero is sharp. The strongest peak of energy loss can lie far higher.", "The remaining notes are on the crystal's structure and ground state.", "r²SCAN can choose the wrong magnetic order in a metal."], "caution": "Some of these results are doubtful; see the notes after them.", "values": {"unscreened_plasma_energy_of_free_electrons_eV": 3.7, "least_unscreened_plasma_energy_over_polarisations_eV": 1.75, "polarisation_of_plasmon_and_onset": "across c", "lowest_plasmon_eV": 1.68, "interband_onset_eV": 0.56, "width_of_clear_window_above_plasmon_eV": 0.0, "reflectance_percent": {"450 nm": 22, "550 nm": 14, "633 nm": 12, "650 nm": 13}, "permittivity_at_633_nm": {"ε1": 2.0, "ε2": 2.1}, "dip_in_reflectance": {"wavelength_nm": 610, "reflectance_percent": 12}, "interband_ε2": {"0.5 eV": 0.87, "0.75 eV": 13, "1 eV": 9.1, "1.25 eV": 8.4, "1.5 eV": 5.0, "2 eV": 1.9, "3 eV": 4.2, "5 eV": 5.5}, "colour_CIELAB": {"L*": 44, "a*": 2, "b*": -16, "C*": 16}, "sunlight_absorbed_by_an_opaque_piece_percent": 62, "daylight_through_a_10_nm_film_percent": 80, "width_of_hyperbolic_range_eV": 0.32, "absorption_of_a_small_sphere_in_water_um2_per_um3": {"400 to 700 nm": 9.4, "700 to 1350 nm": 22}, "mean_interband_ε2_from_800_to_2500_nm": 8.2}, "structure": {"cell": {"a": 3.614, "c": 9.218}, "sites": [["Gd", "1a", 0, 0, 0], ["Gd", "2d", "1/3", "2/3", 0.2965], ["N", "2d", "1/3", "2/3", 0.8402], ["S", "1b", 0, 0, 0.5]], "relaxed_in": "r²SCAN", "starting_structure": "a calculated one from the Open Quantum Materials Database"}, "ground_state": {"method": "r²SCAN", "program": "dft", "energy_above_hull_meV_per_atom": 0, "magnetic_order": "ferrimagnetic", "kind_of_order_is_decided_in_this_method": false}, "notes_on_the_results": {"notes": ["The free electrons' plasma energy is 3.70 eV (4.4 across c and 1.7 along c). The plasmon is given for light polarised across c, where the crystal conducts best. With the transitions between bands, the lowest plasmon lies at 1.68 eV, where that polarisation's ε₁ rises through zero and ε₂, with the free electrons' part, is 1.6. By axis, the lowest plasmons are: 1.68 eV across c and none under 8 eV (a zero at 0.34 eV is too damped) along c.", "Up to 8 eV, the mean ε₂ of the transitions between bands has a local peak of 13 at 0.8 eV. For light polarised across c, the ε₂ of the transitions between bands first reaches 1 at 0.56 eV. It is over 1 at the plasmon, so no clear window, in which it would stay under 1, opens there.", "At 633 nm, depending on the polarisation, it reflects 9% across c and 19% along c, a contrast of 10 points.", "Between 0.5 and 5 eV, a small sphere of it in water absorbs with its most prominent peak at 1.48 eV, where its cross-section for each volume is 39 μm² per μm³ and ε is −2.4 + 2.6i for the polarisation that absorbs most. The sphere's plasmon needs ε₁ near −3.5 and a small ε₂.", "From 0.38 eV to 0.70 eV the crystal is hyperbolic: ε₁ is negative for one polarisation and positive for another, and in both larger in size than ε₂. The loss matters least at 0.52 eV, where ε is −57 + 14i across c and 23 + 4.8i along c. Its lower end is set by the positive ε₁, and just beyond it ε is 4.9 + 5.7i along c. Its upper end is set by the positive ε₁, and just beyond it ε is 27 + 28i along c.", "These are the figures of the magnetic order that is given, and can change much with that order. The plasma energy and colour can be far off if the moments are false. Its magnetic order, with its orbitals, has less symmetry than the structure, and so adds to any difference between polarisations. Domains, or warmth, would average that part out. r²SCAN misplaces the f levels of Gd, so the transitions from or to them are unreliable.", "The remaining notes are on the crystal's structure and ground state.", "The magnetic order is undecided, since the lowest states are too close to rank with confidence."]}, "run_times": {"this_property": ["r²SCAN single point with independent-particle optics (6 atoms, 900 k-points, 450-point k-mesh for the optics, 107 bands, k·p interpolation between the k-points, spin-polarised): 2.8 min on 4 vCPUs (Intel Xeon)."]}}